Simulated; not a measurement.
{"formula": "Ti2SnC", "space_group": "P6_3/mmc", "property": "the bulk modulus, at the volume where the RPA's energy is least", "method": {"name": "the RPA on the bulk modulus, starting from the crystal as relaxed in r²SCAN", "program": "VASP 6.6.1; our DFT code", "by_quantity": ["bulk modulus: RPA"], "in_general": "Exact exchange plus correlation in the random-phase approximation (RPA), on r²SCAN's orbitals (usually PBEsol's with Na), at five volumes, without vibrations. The ground state's method gives the curve's shape. Against measurements listed by Goldzak et al. (2022) and Levämäki et al. (2014), it missed on average by 2% for seven simple insulators, 4% for ten nonmagnetic transition metals and 7% for five soft metals. r²SCAN missed by 3, 8 and 6%. VASP gives the exchange and correlation energies, or our DFT code for a soft metal, and the other repeats them only in a separate check. Our own scripts choose the cells, combine and extrapolate the runs, and fit the curve.", "caveats": ["The error is judged from the energies' scatter and their changes with the settings, and from the error of the volume, on which a modulus depends steeply. It leaves out the RPA's own error."]}, "notes": ["VASP calculated the energy by the RPA, with exact exchange, on r²SCAN's orbitals, at 12.18, 13.47, 14.88, 16.45 and 18.18 Å³ per atom. The cell's shape changes as it does under a slight pressure in r²SCAN. At each volume, r²SCAN relaxed the atoms.", "The exact exchange has a correction for the frozen outer core of Sn, from separate runs with and without those shells in the valence.", "The error is judged from the energies' scatter and their changes with the settings, and from the error of the volume, on which a modulus depends steeply. It leaves out the RPA's own error. The calculations went as far as 50 k-points, with reduced cutoffs on the finest mesh."], "values": {"bulk_modulus_by_the_RPA_in_GPa": 145}, "structure": {"cell": {"a": 3.163, "c": 13.737}, "sites": [["Ti", "4f", "1/3", "2/3", 0.5809], ["Sn", "2c", "1/3", "2/3", 0.25], ["C", "2a", 0, 0, 0]], "relaxed_in": "r²SCAN", "starting_structure": "a calculated one from the Materials Project"}, "notes_on_the_results": {"notes": ["Bulk modulus by the RPA: 145 ± 13 GPa, at zero pressure and without vibrations. That is at 14.80 Å³ per atom, where its energy is least.", "From the same cells r²SCAN gives 146 GPa, at its own 14.88 Å³ per atom. The two methods' own moduli differ by no more than the error, so this doesn't settle which is the larger.", "At those volumes the RPA's energy lies 298, 69, 0, 69 and 234 meV per atom above the lowest of them, and r²SCAN's figures are 321, 74, 0, 62 and 223.", "r²SCAN's curve is scaled and tilted to fit the RPA's energies, which scatter about it by 2.3 meV per atom. The symmetry is kept, so nothing here tests whether the crystal is stable."], "on_the_method": {"uncertainty_of_the_calculation": {"bulk modulus": "12 GPa"}}}, "run_times": {"this_calculation": ["Our DFT code, r²SCAN relaxation in a fixed cell, 7 runs (8 atoms, 1,024 k-points): from 5 s (3 steps) to 37 s (4 steps) on 16 vCPUs, summing to 99 s."]}}